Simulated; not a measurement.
{"formula": "Y3As2S", "space_group": "P-3m1", "property": "electric field gradients and quadrupole couplings", "method": {"name": "r²SCAN", "program": "dft", "known_error": "In our tests on 74 crystals, 83 quadrupole couplings of various elements lay typically 10% from the measured ones, and within 25% four times in five, though small ones can be far off."}, "notes": ["The gradients are for atoms at rest. Vzz is the tensor's principal value of largest size. A coupling is the size of eQVzz/h, for the isotope's tabulated quadrupole moment Q (Stone, IAEA, INDC(NDS)-0833, 2021). A site's number counts its element's sites in the structure's order."], "caution": "Some of these results are doubtful; see the notes after them.", "structure": {"cell": {"a": 4.057, "c": 9.906}, "sites": [["Y", "1a", 0, 0, 0], ["Y", "2d", "1/3", "2/3", 0.3337], ["As", "2d", "1/3", "2/3", 0.8286], ["S", "1b", 0, 0, 0.5]], "relaxed_in": "r²SCAN", "starting_structure": "a calculated one from the Open Quantum Materials Database"}, "values": {"sites": {"Y1": {"Vzz_1e21_V_per_m2": -0.24, "asymmetry": 0.0}, "Y2": {"Vzz_1e21_V_per_m2": 0.89, "asymmetry": 0.0}, "As": {"Vzz_1e21_V_per_m2": 1.26, "asymmetry": 0.0, "Vzz_axis": "along c", "isotope": "75As", "quadrupole_coupling_size_MHz": 9.51, "highest_NQR_line_MHz": 4.76}, "S": {"Vzz_1e21_V_per_m2": -1.55, "asymmetry": 0.0, "isotope": "33S", "quadrupole_coupling_size_MHz": 2.59, "highest_NQR_line_MHz": 1.3}}}, "ground_state": {"method": "r²SCAN", "program": "dft", "energy_above_hull_meV_per_atom": 13, "magnetic_order": "none"}, "notes_on_the_results": {"notes": ["By Löwdin's projections, As's p orbital along the axis of Vzz holds 1.36 electrons, and the two across it 1.36 each on average. These counts move charge from anions to cations, so they compare only between sites with like neighbours, and to about 0.03 electron. In our tests an imbalance of under 0.2 electron followed the gradient poorly.", "At Y1, Y2 and S, a coarser mesh of k-points may change the gradient by up to a quarter, or by 0.04 × 10²¹ V/m² where it is small.", "The remaining notes are on the crystal's structure and ground state.", "The crystal lies 13 meV per atom above another structure of this formula, one from Alexandria in space group Immm."]}, "run_times": {"this_property": ["r²SCAN single point with electric field gradients (6 atoms, 3,087 k-points): 8 s on 16 vCPUs (AMD EPYC).", "r²SCAN single point with electric field gradients (6 atoms, 1,701 k-points): 17 s on 4 vCPUs (AMD EPYC).", "r²SCAN single point (6 atoms, 576 k-points): 11 s on 4 vCPUs (AMD EPYC).", "Together these used 4.0 vCPU-minutes."]}}